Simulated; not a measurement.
{"formula": "SrLaPdAg", "space_group": "Amm2", "property": "orbital make-up of the electronic states", "method": {"name": "r²SCAN, with Löwdin's projections of the states", "program": "our DFT code", "known_error": "In our tests on 61 crystals, our DFT code and VASP agreed within 0.05 eV on a centre and 1 point on a share nine times in ten, but another choice of orbitals often changes a share by 10 to 60% of itself, and typically moves a centre by 0.1 eV, or by 0.3 for an early metal's d and 0.7 for a metal's p."}, "notes": ["Our DFT code projects the states on free atoms' orbitals, made orthogonal by Löwdin's method, and our own script averages over energy, so counts and shares are approximate.", "A shell's centre is the mean energy of the middle 80% of its filled states, over all its element's atoms, and its marks are the means around their 10% and 90% points. Its count includes its share of the bonds, so a formally empty shell has one too.", "Energies are from the Fermi level, and states are counted down to −12 eV, or −17 for La 5d. A shell may have gaps between its marks, so its centre is a mean and needn't be a level. Weight in a distant band can pull a mark far out, and the centre too.", "Densities of states are of both spins, and are converged to about 5%, except beside narrow peaks and in dips. Those at the Fermi level are averaged over about 0.1 eV, so beside a steep edge they take in its tail.", "The rest of the states lies in shells that aren't named, such as most elements' outer s, or in no orbital, as between the atoms. Most metals' empty p shells aren't projected on, so their neighbours' counts and shares take in part of that weight.", "The empty d shell of Sr is projected on for the shares, and not for the counts.", "The d shells of Sr and La are wide enough to take in part of the neighbours' states, so their weight in the filled states and at the Fermi level can be too high.", "The f shell of La is empty in the free atom, so its count is mixed in from other states, and its weight in the filled states and at the Fermi level depends much on the projection."], "structure": {"cell": {"a": 4.522, "b": 4.16, "c": 11.955}, "sites": [["Sr", "2a", 0, 0, 0], ["La", "2b", 0.5, 0, 0.2754], ["Pd", "2a", 0, 0, 0.7283], ["Ag", "2b", 0.5, 0, 0.5712]], "relaxed_in": "r²SCAN", "starting_structure": "a calculated one from the Alexandria database"}, "values": {"filled_shells": {"La 5d": {"electrons_per_atom": 2.2, "centre_eV": -1.85, "lower_mark_eV": -4.2, "upper_mark_eV": -0.2}, "La 4f": {"electrons_per_atom": 0.1, "centre_eV": -1.93, "lower_mark_eV": -4.3, "upper_mark_eV": -0.1}, "Pd 4d": {"electrons_per_atom": 9.4, "centre_eV": -3.04, "lower_mark_eV": -3.7, "upper_mark_eV": -2.6}, "Ag 4d": {"electrons_per_atom": 9.8, "centre_eV": -5.27, "lower_mark_eV": -5.4, "upper_mark_eV": -4.9}}, "states_at_the_fermi_level_per_eV_per_atom": 0.75, "mean_states_per_eV_per_atom_in_ranges_from_the_fermi_level": {"−1.5 to 0 eV": 0.38, "−0.3 to 0 eV": 0.73, "0 to 0.3 eV": 0.74, "0 to 1.5 eV": 1.09}, "shares_at_the_fermi_level_percent": {"La 5d": 44, "Sr 4d": 20, "Pd 4d": 4, "La 4f": 4, "Ag 4d": 1, "the rest": 28}, "states_at_the_fermi_level_per_eV_per_atom_of_its_element": {"Sr 4d": 0.61, "La 5d": 1.32, "La 4f": 0.11, "Pd 4d": 0.11, "Ag 4d": 0.033}}, "ground_state": {"method": "r²SCAN", "program": "our DFT code", "energy_above_hull_meV_per_atom": 75, "magnetic_order": "none"}, "notes_on_the_results": {"notes": ["Within 1.5 eV of the Fermi level the density of states, per eV and atom and averaged over about 0.1 eV, is highest (1.67) at the upper end of that range. Within 1.5 eV of the Fermi level it is lowest (0.055) at −1.20 eV."]}, "run_times": {"this_property": ["Our DFT code, r²SCAN single point with density of states, 2 runs (4 atoms, 648 k-points, 4,335-point k-mesh for the density of states): 24 to 32 s each on 16 vCPUs (AMD EPYC).", "Of these, the runs added for the analysis of the shells (methods run: r²SCAN) used 8.5 vCPU-minutes.", "Of these, the runs added for the analysis of the Fermi level (methods run: r²SCAN) used 6.4 vCPU-minutes.", "A calculation may also rest on runs that weren't added for it."]}}